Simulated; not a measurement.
{"material": "amorphous Y₂O₃ on GaN", "family": "amorphous insulators on GaN and silicon carbide", "design": {"channel": "GaN", "host": "Y", "guest": null, "share": 0.1, "nitrogen": 0}, "what": "one periodic stack of amorphous Y₂O₃ and GaN(0001), with two interfaces", "formula": "Ga120Y42H18N120O72", "method": "Quenched from the melt with the learned potential PET-MAD, and partly relaxed in r²SCAN with the channel's inner planes held. The barriers use this stack's line-up, HSE06 edges for the channel, and dielectric-dependent PBE0 edges for the vibrating glass. The channel is two mirrored halves, whose backs are capped with hydrogen and face each other across a gap.", "check_against_measurements": {"summary": "Barriers for holes were compared with 18 photoemission values from three groups, mostly of simple oxides on GaN. A change of insulator within one group's values was 0.63 eV off, against 1.03 eV for predicting no change, but among the metal oxides alone it was hardly better than predicting no change. Barriers for electrons failed the same check (1.6 eV off, no better than no change), and oxynitrides, the interface's own dipole and the other properties are unchecked.", "properties": {"barrier for holes": {"bar": "missed, with an error in a change of 0.63 eV, where 0.5 was allowed and predicting no change gives 1.03", "least_change_taken_as_resolved": "0.65 eV"}}, "failed": {"barrier for electrons": "an error in a change of 1.63 eV, against a bar of 0.50 and 1.60 for predicting no change"}}, "caveats": ["The hybrid's gaps of these glasses can miss those of real films by about 2 eV either way. Silica's is 9.9 eV against a measured 8.9 (Afanas'ev and Stesmans, 2000), and MgO's barriers on GaN are 2.3 eV for holes and 0.1 for electrons, against a measured 1.2 and 2.8 (Supardan and colleagues, 2019)."], "caution": "Some of these results are doubtful; see the notes after them.", "quench_ps": 13.8, "barriers_ev": {"electrons": 1.578, "holes": 0.729}, "r2scan_gap_at_one_k_point_ev": 2.054, "largest_force_left_ev_angstrom": 0.384, "structure_from_learned_potential": {"lattice_angstrom": [[9.567, 5.524, 0.0], [-9.567, 5.524, 0.0], [0.0, 0.0, 48.219]], "sites_fractional": [["Ga", 0.9997, 0.5009, 0.581], ["Ga", 0.1706, 0.8437, 0.5817], ["Ga", 0.9959, 0.9974, 0.5813], ["Ga", 0.1643, 0.334, 0.5735], ["Ga", 0.3262, 0.6701, 0.5858], ["Ga", 0.3353, 0.1716, 0.5823], ["Ga", 0.4977, 0.5001, 0.5819], ["Ga", 0.6627, 0.8335, 0.5835], ["Ga", 0.5013, 0.0036, 0.5812], ["Ga", 0.6694, 0.3356, 0.5831], ["Ga", 0.8395, 0.6673, 0.5838], ["Ga", 0.8313, 0.1659, 0.5814], ["N", 0.1662, 0.6717, 0.569], ["N", 0.3368, 0.0074, 0.5681], ["N", 0.1657, 0.1665, 0.5682], ["N", 0.3309, 0.5052, 0.5692], ["N", 0.4959, 0.8312, 0.5697], ["N", 0.5019, 0.3361, 0.5689], ["N", 0.6689, 0.6682, 0.5705], ["N", 0.829, 0.9977, 0.5686], ["N", 0.6677, 0.1694, 0.5681], ["N", 0.8327, 0.5006, 0.5685], ["N", 0.9992, 0.834, 0.5683], ["N", 0.9976, 0.333, 0.5673], ["Ga", 0.1674, 0.6678, 0.5286], ["Ga", 0.3338, 0.0007, 0.5279], ["Ga", 0.1668, 0.1644, 0.5271], ["Ga", 0.3355, 0.5036, 0.5276], ["Ga", 0.4995, 0.8327, 0.5288], ["Ga", 0.5009, 0.3335, 0.5284], ["Ga", 0.6682, 0.6677, 0.529], ["Ga", 0.8322, 0.9992, 0.5282], ["Ga", 0.6665, 0.1673, 0.528], ["Ga", 0.8326, 0.5002, 0.5282], ["Ga", 0.9996, 0.8323, 0.5281], ["Ga", 0.9975, 0.3332, 0.5267], ["N", 0.0, 0.5, 0.5147], ["N", 0.1667, 0.8333, 0.5147], ["N", 0.0, 0.0, 0.5147], ["N", 0.1667, 0.3333, 0.5147], ["N", 0.3333, 0.6667, 0.5147], ["N", 0.3333, 0.1667, 0.5147], ["N", 0.5, 0.5, 0.5147], ["N", 0.6667, 0.8333, 0.5147], ["N", 0.5, 0.0, 0.5147], ["N", 0.6667, 0.3333, 0.5147], ["N", 0.8333, 0.6667, 0.5147], ["N", 0.8333, 0.1667, 0.5147], ["Ga", 0.0, 0.5, 0.4742], ["Ga", 0.1667, 0.8333, 0.4742], ["Ga", 0.0, 0.0, 0.4742], ["Ga", 0.1667, 0.3333, 0.4742], ["Ga", 0.3333, 0.6667, 0.4742], ["Ga", 0.3333, 0.1667, 0.4742], ["Ga", 0.5, 0.5, 0.4742], ["Ga", 0.6667, 0.8333, 0.4742], ["Ga", 0.5, 0.0, 0.4742], ["Ga", 0.6667, 0.3333, 0.4742], ["Ga", 0.8333, 0.6667, 0.4742], ["Ga", 0.8333, 0.1667, 0.4742], ["N", 0.1667, 0.6667, 0.4609], ["N", 0.3333, 1.0, 0.4609], ["N", 0.1667, 0.1667, 0.4609], ["N", 0.3333, 0.5, 0.4609], ["N", 0.5, 0.8333, 0.4609], ["N", 0.5, 0.3333, 0.4609], ["N", 0.6667, 0.6667, 0.4609], ["N", 0.8333, 1.0, 0.4609], ["N", 0.6667, 0.1667, 0.4609], ["N", 0.8333, 0.5, 0.4609], ["N", 0.0, 0.8333, 0.4609], ["N", 1.0, 0.3333, 0.4609], ["Ga", 0.1667, 0.6667, 0.4203], ["Ga", 0.3333, 1.0, 0.4203], ["Ga", 0.1667, 0.1667, 0.4203], ["Ga", 0.3333, 0.5, 0.4203], ["Ga", 0.5, 0.8333, 0.4203], ["Ga", 0.5, 0.3333, 0.4203], ["Ga", 0.6667, 0.6667, 0.4203], ["Ga", 0.8333, 1.0, 0.4203], ["Ga", 0.6667, 0.1667, 0.4203], ["Ga", 0.8333, 0.5, 0.4203], ["Ga", 0.0, 0.8333, 0.4203], ["Ga", 1.0, 0.3333, 0.4203], ["N", 0.0, 0.5, 0.407], ["N", 0.1667, 0.8333, 0.407], ["N", 0.0, 0.0, 0.407], ["N", 0.1667, 0.3333, 0.407], ["N", 0.3333, 0.6667, 0.407], ["N", 0.3333, 0.1667, 0.407], ["N", 0.5, 0.5, 0.407], ["N", 0.6667, 0.8333, 0.407], ["N", 0.5, 0.0, 0.407], ["N", 0.6667, 0.3333, 0.407], ["N", 0.8333, 0.6667, 0.407], ["N", 0.8333, 0.1667, 0.407], ["Ga", 0.0, 0.5, 0.3664], ["Ga", 0.1667, 0.8333, 0.3664], ["Ga", 0.0, 0.0, 0.3664], ["Ga", 0.1667, 0.3333, 0.3664], ["Ga", 0.3333, 0.6667, 0.3664], ["Ga", 0.3333, 0.1667, 0.3664], ["Ga", 0.5, 0.5, 0.3664], ["Ga", 0.6667, 0.8333, 0.3664], ["Ga", 0.5, 0.0, 0.3664], ["Ga", 0.6667, 0.3333, 0.3664], ["Ga", 0.8333, 0.6667, 0.3664], ["Ga", 0.8333, 0.1667, 0.3664], ["N", 0.1667, 0.6667, 0.3532], ["N", 0.3333, 1.0, 0.3532], ["N", 0.1667, 0.1667, 0.3532], ["N", 0.3333, 0.5, 0.3532], ["N", 0.5, 0.8333, 0.3532], ["N", 0.5, 0.3333, 0.3532], ["N", 0.6667, 0.6667, 0.3532], ["N", 0.8333, 1.0, 0.3532], ["N", 0.6667, 0.1667, 0.3532], ["N", 0.8333, 0.5, 0.3532], ["N", 0.0, 0.8333, 0.3532], ["N", 1.0, 0.3333, 0.3532], ["H", 0.3333, 1.0, 0.332], ["H", 0.1667, 0.1667, 0.332], ["H", 0.3333, 0.5, 0.332], ["H", 0.5, 0.8333, 0.332], ["H", 0.6667, 0.6667, 0.332], ["H", 0.6667, 0.1667, 0.332], ["H", 0.8333, 0.5, 0.332], ["H", 0.0, 0.8333, 0.332], ["H", 1.0, 0.3333, 0.332], ["Ga", 0.9992, 0.4969, 0.9993], ["Ga", 0.1643, 0.832, 0.008], ["Ga", 0.0007, 0.0031, 0.9994], ["Ga", 0.1623, 0.3312, 0.9978], ["Ga", 0.3307, 0.6656, 0.0011], ["Ga", 0.3261, 0.1682, 0.9984], ["Ga", 0.4988, 0.4989, 0.0071], ["Ga", 0.6637, 0.8327, 0.0003], ["Ga", 0.4949, 0.0037, 0.9989], ["Ga", 0.6708, 0.3377, 0.9983], ["Ga", 0.8372, 0.6647, 0.0021], ["Ga", 0.8338, 0.165, 0.9972], ["N", 0.1647, 0.6651, 0.0145], ["N", 0.3307, 0.0026, 0.0134], ["N", 0.1639, 0.1686, 0.0136], ["N", 0.3307, 0.4978, 0.0135], ["N", 0.498, 0.8369, 0.0128], ["N", 0.4994, 0.331, 0.0126], ["N", 0.6673, 0.6666, 0.0138], ["N", 0.8305, 0.9982, 0.0129], ["N", 0.6651, 0.1662, 0.0116], ["N", 0.8345, 0.4981, 0.0144], ["N", 0.0, 0.8369, 0.0147], ["N", 0.9969, 0.3303, 0.013], ["Ga", 0.1657, 0.6644, 0.055], ["Ga", 0.3353, 0.0023, 0.0545], ["Ga", 0.1661, 0.1673, 0.0535], ["Ga", 0.3307, 0.4986, 0.0545], ["Ga", 0.5002, 0.8346, 0.0536], ["Ga", 0.5004, 0.3311, 0.0541], ["Ga", 0.6681, 0.6683, 0.0548], ["Ga", 0.8335, 0.001, 0.0533], ["Ga", 0.6678, 0.1668, 0.0527], ["Ga", 0.8337, 0.4988, 0.0541], ["Ga", 0.9988, 0.8348, 0.0551], ["Ga", 0.9992, 0.3321, 0.0531], ["N", 0.0, 0.5, 0.0671], ["N", 0.1667, 0.8333, 0.0671], ["N", 0.0, 0.0, 0.0671], ["N", 0.1667, 0.3333, 0.0671], ["N", 0.3333, 0.6667, 0.0671], ["N", 0.3333, 0.1667, 0.0671], ["N", 0.5, 0.5, 0.0671], ["N", 0.6667, 0.8333, 0.0671], ["N", 0.5, 0.0, 0.0671], ["N", 0.6667, 0.3333, 0.0671], ["N", 0.8333, 0.6667, 0.0671], ["N", 0.8333, 0.1667, 0.0671], ["Ga", 0.0, 0.5, 0.1077], ["Ga", 0.1667, 0.8333, 0.1077], ["Ga", 0.0, 0.0, 0.1077], ["Ga", 0.1667, 0.3333, 0.1077], ["Ga", 0.3333, 0.6667, 0.1077], ["Ga", 0.3333, 0.1667, 0.1077], ["Ga", 0.5, 0.5, 0.1077], ["Ga", 0.6667, 0.8333, 0.1077], ["Ga", 0.5, 0.0, 0.1077], ["Ga", 0.6667, 0.3333, 0.1077], ["Ga", 0.8333, 0.6667, 0.1077], ["Ga", 0.8333, 0.1667, 0.1077], ["N", 0.1667, 0.6667, 0.121], ["N", 0.3333, 1.0, 0.121], ["N", 0.1667, 0.1667, 0.121], ["N", 0.3333, 0.5, 0.121], ["N", 0.5, 0.8333, 0.121], ["N", 0.5, 0.3333, 0.121], ["N", 0.6667, 0.6667, 0.121], ["N", 0.8333, 1.0, 0.121], ["N", 0.6667, 0.1667, 0.121], ["N", 0.8333, 0.5, 0.121], ["N", 0.0, 0.8333, 0.121], ["N", 1.0, 0.3333, 0.121], ["Ga", 0.1667, 0.6667, 0.1616], ["Ga", 0.3333, 1.0, 0.1616], ["Ga", 0.1667, 0.1667, 0.1616], ["Ga", 0.3333, 0.5, 0.1616], ["Ga", 0.5, 0.8333, 0.1616], ["Ga", 0.5, 0.3333, 0.1616], ["Ga", 0.6667, 0.6667, 0.1616], ["Ga", 0.8333, 1.0, 0.1616], ["Ga", 0.6667, 0.1667, 0.1616], ["Ga", 0.8333, 0.5, 0.1616], ["Ga", 0.0, 0.8333, 0.1616], ["Ga", 1.0, 0.3333, 0.1616], ["N", 0.0, 0.5, 0.1749], ["N", 0.1667, 0.8333, 0.1749], ["N", 0.0, 0.0, 0.1749], ["N", 0.1667, 0.3333, 0.1749], ["N", 0.3333, 0.6667, 0.1749], ["N", 0.3333, 0.1667, 0.1749], ["N", 0.5, 0.5, 0.1749], ["N", 0.6667, 0.8333, 0.1749], ["N", 0.5, 0.0, 0.1749], ["N", 0.6667, 0.3333, 0.1749], ["N", 0.8333, 0.6667, 0.1749], ["N", 0.8333, 0.1667, 0.1749], ["Ga", 0.0, 0.5, 0.2154], ["Ga", 0.1667, 0.8333, 0.2154], ["Ga", 0.0, 0.0, 0.2154], ["Ga", 0.1667, 0.3333, 0.2154], ["Ga", 0.3333, 0.6667, 0.2154], ["Ga", 0.3333, 0.1667, 0.2154], ["Ga", 0.5, 0.5, 0.2154], ["Ga", 0.6667, 0.8333, 0.2154], ["Ga", 0.5, 0.0, 0.2154], ["Ga", 0.6667, 0.3333, 0.2154], ["Ga", 0.8333, 0.6667, 0.2154], ["Ga", 0.8333, 0.1667, 0.2154], ["N", 0.1667, 0.6667, 0.2287], ["N", 0.3333, 1.0, 0.2287], ["N", 0.1667, 0.1667, 0.2287], ["N", 0.3333, 0.5, 0.2287], ["N", 0.5, 0.8333, 0.2287], ["N", 0.5, 0.3333, 0.2287], ["N", 0.6667, 0.6667, 0.2287], ["N", 0.8333, 1.0, 0.2287], ["N", 0.6667, 0.1667, 0.2287], ["N", 0.8333, 0.5, 0.2287], ["N", 0.0, 0.8333, 0.2287], ["N", 1.0, 0.3333, 0.2287], ["H", 0.3333, 1.0, 0.2499], ["H", 0.1667, 0.1667, 0.2499], ["H", 0.3333, 0.5, 0.2499], ["H", 0.5, 0.8333, 0.2499], ["H", 0.6667, 0.6667, 0.2499], ["H", 0.6667, 0.1667, 0.2499], ["H", 0.8333, 0.5, 0.2499], ["H", 0.0, 0.8333, 0.2499], ["H", 1.0, 0.3333, 0.2499], ["O", 0.7223, 0.567, 0.7158], ["O", 0.488, 0.1222, 0.809], ["Y", 0.0237, 0.0242, 0.7653], ["O", 0.6939, 0.3556, 0.961], ["O", 0.5976, 0.8799, 0.7097], ["Y", 0.6297, 0.3535, 0.814], ["O", 0.1536, 0.3352, 0.9604], ["Y", 0.7305, 0.5865, 0.7624], ["O", 0.1137, 0.2707, 0.8324], ["O", 0.7892, 0.6492, 0.9086], ["O", 0.7207, 0.5871, 0.809], ["O", 0.0936, 0.189, 0.6674], ["O", 0.3125, 0.6821, 0.6242], ["O", 0.2818, 0.7865, 0.7327], ["Y", 0.3236, 0.3587, 0.65], ["O", 0.1515, 0.8877, 0.9068], ["O", 0.5063, 0.0104, 0.6193], ["O", 0.4787, 0.4983, 0.6195], ["O", 0.8538, 0.6606, 0.6226], ["O", 0.7085, 0.3589, 0.8561], ["Y", 0.4124, 0.1342, 0.7655], ["O", 0.4877, 0.5443, 0.8837], ["Y", 0.1813, 0.5161, 0.9325], ["O", 0.7846, 0.2966, 0.7975], ["O", 0.4946, 0.8214, 0.7938], ["Y", 0.8485, 0.332, 0.6461], ["Y", 0.8753, 0.5326, 0.9351], ["O", 0.0569, 0.5834, 0.9067], ["Y", 0.2264, 0.757, 0.8809], ["Y", 0.5927, 0.7762, 0.8794], ["O", 0.9902, 0.998, 0.9618], ["Y", 0.5963, 0.7097, 0.8128], ["O", 0.1718, 0.5623, 0.8543], ["O", 0.9807, 0.667, 0.8583], ["O", 0.6748, 0.3274, 0.6214], ["Y", 0.6688, 0.6446, 0.6432], ["O", 0.8517, 0.0172, 0.7965], ["Y", 0.2846, 0.9505, 0.706], ["O", 0.0206, 0.5112, 0.9623], ["O", 0.7263, 0.0769, 0.8446], ["O", 0.4705, 0.0066, 0.9597], ["Y", 0.7362, 0.7974, 0.7132], ["Y", 0.9416, 0.4555, 0.8698], ["O", 0.6213, 0.7064, 0.7567], ["O", 0.3594, 0.7066, 0.9075], ["Y", 0.0098, 0.1654, 0.9327], ["Y", 0.1547, 0.0233, 0.6474], ["O", 0.8585, 0.2882, 0.7264], ["Y", 0.5789, 0.105, 0.8694], ["Y", 0.0581, 0.6816, 0.6421], ["O", 0.4944, 0.5053, 0.6755], ["O", 0.9971, 0.0033, 0.619], ["Y", 0.8545, 0.0226, 0.6466], ["Y", 0.8624, 0.4768, 0.7089], ["Y", 0.9164, 0.0613, 0.8387], ["Y", 0.2764, 0.4325, 0.8624], ["O", 0.1293, 0.3401, 0.9007], ["Y", 0.5793, 0.4091, 0.884], ["Y", 0.2864, 0.6816, 0.8162], ["Y", 0.2881, 0.0794, 0.833], ["Y", 0.9535, 0.3735, 0.7682], ["Y", 0.9452, 0.7547, 0.8203], ["O", 0.5073, 0.2041, 0.9067], ["Y", 0.5018, 0.1708, 0.6459], ["O", 0.765, 0.8081, 0.849], ["O", 0.357, 0.2061, 0.6736], ["Y", 0.8215, 0.814, 0.9413], ["O", 0.6536, 0.8314, 0.623], ["O", 0.5558, 0.3641, 0.7675], ["O", 0.3321, 0.1886, 0.6207], ["O", 0.2404, 0.1525, 0.791], ["O", 0.1609, 0.5236, 0.7847], ["O", 0.8073, 0.3436, 0.9065], ["Y", 0.4881, 0.8336, 0.9408], ["O", 0.465, 0.1568, 0.7216], ["O", 0.1927, 0.9759, 0.7459], ["O", 0.6456, 0.8052, 0.9623], ["O", 0.936, 0.7944, 0.7748], ["O", 0.0754, 0.2543, 0.7552], ["O", 0.4629, 0.9936, 0.6755], ["O", 0.1784, 0.8748, 0.6191], ["O", 0.8949, 0.9645, 0.906], ["O", 0.0551, 0.9593, 0.8433], ["O", 0.8317, 0.1536, 0.9587], ["O", 0.3264, 0.6645, 0.964], ["Y", 0.1149, 0.7572, 0.7623], ["O", 0.001, 0.4901, 0.6183], ["Y", 0.6594, 0.06, 0.7986], ["Y", 0.6401, 0.1056, 0.7095], ["O", 0.1203, 0.8544, 0.6753], ["O", 0.816, 0.1484, 0.6776], ["O", 0.5726, 0.0362, 0.7552], ["O", 0.4228, 0.2897, 0.8508], ["O", 0.8431, 0.1711, 0.6189], ["Y", 0.4795, 0.8473, 0.6457], ["Y", 0.6779, 0.1866, 0.935], ["Y", 0.9579, 0.8283, 0.8831], ["O", 0.9848, 0.5155, 0.6738], ["O", 0.3593, 0.9655, 0.8611], ["O", 0.3857, 0.525, 0.8167], ["O", 0.1626, 0.7932, 0.8061], ["O", 0.7826, 0.8226, 0.67], ["O", 0.6731, 0.315, 0.6818], ["Y", 0.2265, 0.3503, 0.7935], ["O", 0.4706, 0.757, 0.8472], ["Y", 0.4793, 0.8079, 0.7483], ["O", 0.6016, 0.9873, 0.9059], ["Y", 0.3265, 0.0535, 0.9297], ["Y", 0.9907, 0.1979, 0.7085], ["Y", 0.5249, 0.3622, 0.7038], ["O", 0.8646, 0.6777, 0.9654], ["O", 0.9187, 0.9945, 0.7249], ["O", 0.3051, 0.1617, 0.9617], ["O", 0.9289, 0.5517, 0.7521]]}, "structure_after_r2scan": {"lattice_angstrom": [[9.567, 5.524, 0.0], [-9.567, 5.524, 0.0], [0.0, 0.0, 48.219]], "sites_fractional": [["Ga", 0.9981, 0.4977, 0.5803], ["Ga", 0.1678, 0.8384, 0.5812], ["Ga", 0.998, 0.9952, 0.5808], ["Ga", 0.164, 0.3321, 0.5743], ["Ga", 0.3291, 0.669, 0.5858], ["Ga", 0.3355, 0.1671, 0.583], ["Ga", 0.4966, 0.4967, 0.5826], ["Ga", 0.6645, 0.8304, 0.5838], ["Ga", 0.5019, 0.9993, 0.5822], ["Ga", 0.6699, 0.3326, 0.5831], ["Ga", 0.8374, 0.6632, 0.5832], ["Ga", 0.8319, 0.163, 0.5811], ["N", 0.1674, 0.6684, 0.569], ["N", 0.3369, 0.0033, 0.5684], ["N", 0.1681, 0.1659, 0.5683], ["N", 0.331, 0.5033, 0.5695], ["N", 0.4977, 0.8287, 0.5698], ["N", 0.5012, 0.3328, 0.5692], ["N", 0.6665, 0.6647, 0.57], ["N", 0.8301, 0.9948, 0.5684], ["N", 0.6671, 0.1654, 0.5682], ["N", 0.8322, 0.497, 0.5678], ["N", 0.9986, 0.8307, 0.5676], ["N", 0.9976, 0.3303, 0.5668], ["Ga", 0.1676, 0.6675, 0.5287], ["Ga", 0.3344, 0.0006, 0.5283], ["Ga", 0.1673, 0.1647, 0.5274], ["Ga", 0.3354, 0.5035, 0.528], ["Ga", 0.4998, 0.8326, 0.5291], ["Ga", 0.5008, 0.3332, 0.5288], ["Ga", 0.6679, 0.6672, 0.5292], ["Ga", 0.832, 0.9986, 0.5283], ["Ga", 0.6661, 0.1668, 0.5283], ["Ga", 0.8323, 0.4997, 0.5281], ["Ga", 0.9994, 0.8319, 0.528], ["Ga", 0.9978, 0.3329, 0.5268], ["N", 0.0, 0.5, 0.5147], ["N", 0.1667, 0.8333, 0.5147], ["N", 0.0, 0.0, 0.5147], ["N", 0.1667, 0.3333, 0.5147], ["N", 0.3333, 0.6667, 0.5147], ["N", 0.3333, 0.1667, 0.5147], ["N", 0.5, 0.5, 0.5147], ["N", 0.6667, 0.8333, 0.5147], ["N", 0.5, 0.0, 0.5147], ["N", 0.6667, 0.3333, 0.5147], ["N", 0.8333, 0.6667, 0.5147], ["N", 0.8333, 0.1667, 0.5147], ["Ga", 0.0, 0.5, 0.4742], ["Ga", 0.1667, 0.8333, 0.4742], ["Ga", 0.0, 0.0, 0.4742], ["Ga", 0.1667, 0.3333, 0.4742], ["Ga", 0.3333, 0.6667, 0.4742], ["Ga", 0.3333, 0.1667, 0.4742], ["Ga", 0.5, 0.5, 0.4742], ["Ga", 0.6667, 0.8333, 0.4742], ["Ga", 0.5, 0.0, 0.4742], ["Ga", 0.6667, 0.3333, 0.4742], ["Ga", 0.8333, 0.6667, 0.4742], ["Ga", 0.8333, 0.1667, 0.4742], ["N", 0.1667, 0.6667, 0.4609], ["N", 0.3333, 1.0, 0.4609], ["N", 0.1667, 0.1667, 0.4609], ["N", 0.3333, 0.5, 0.4609], ["N", 0.5, 0.8333, 0.4609], ["N", 0.5, 0.3333, 0.4609], ["N", 0.6667, 0.6667, 0.4609], ["N", 0.8333, 1.0, 0.4609], ["N", 0.6667, 0.1667, 0.4609], ["N", 0.8333, 0.5, 0.4609], ["N", 0.0, 0.8333, 0.4609], ["N", 1.0, 0.3333, 0.4609], ["Ga", 0.1667, 0.6667, 0.4203], ["Ga", 0.3333, 1.0, 0.4203], ["Ga", 0.1667, 0.1667, 0.4203], ["Ga", 0.3333, 0.5, 0.4203], ["Ga", 0.5, 0.8333, 0.4203], ["Ga", 0.5, 0.3333, 0.4203], ["Ga", 0.6667, 0.6667, 0.4203], ["Ga", 0.8333, 1.0, 0.4203], ["Ga", 0.6667, 0.1667, 0.4203], ["Ga", 0.8333, 0.5, 0.4203], ["Ga", 0.0, 0.8333, 0.4203], ["Ga", 1.0, 0.3333, 0.4203], ["N", 0.0, 0.5, 0.407], ["N", 0.1667, 0.8333, 0.407], ["N", 0.0, 0.0, 0.407], ["N", 0.1667, 0.3333, 0.407], ["N", 0.3333, 0.6667, 0.407], ["N", 0.3333, 0.1667, 0.407], ["N", 0.5, 0.5, 0.407], ["N", 0.6667, 0.8333, 0.407], ["N", 0.5, 0.0, 0.407], ["N", 0.6667, 0.3333, 0.407], ["N", 0.8333, 0.6667, 0.407], ["N", 0.8333, 0.1667, 0.407], ["Ga", 0.0, 0.5, 0.3664], ["Ga", 0.1667, 0.8333, 0.3664], ["Ga", 0.0, 0.0, 0.3664], ["Ga", 0.1667, 0.3333, 0.3664], ["Ga", 0.3333, 0.6667, 0.3664], ["Ga", 0.3333, 0.1667, 0.3664], ["Ga", 0.5, 0.5, 0.3664], ["Ga", 0.6667, 0.8333, 0.3664], ["Ga", 0.5, 0.0, 0.3664], ["Ga", 0.6667, 0.3333, 0.3664], ["Ga", 0.8333, 0.6667, 0.3664], ["Ga", 0.8333, 0.1667, 0.3664], ["N", 0.1667, 0.6667, 0.3532], ["N", 0.3333, 1.0, 0.3532], ["N", 0.1667, 0.1667, 0.3532], ["N", 0.3333, 0.5, 0.3532], ["N", 0.5, 0.8333, 0.3532], ["N", 0.5, 0.3333, 0.3532], ["N", 0.6667, 0.6667, 0.3532], ["N", 0.8333, 1.0, 0.3532], ["N", 0.6667, 0.1667, 0.3532], ["N", 0.8333, 0.5, 0.3532], ["N", 0.0, 0.8333, 0.3532], ["N", 1.0, 0.3333, 0.3532], ["H", 0.3333, 1.0, 0.332], ["H", 0.1667, 0.1667, 0.332], ["H", 0.3333, 0.5, 0.332], ["H", 0.5, 0.8333, 0.332], ["H", 0.6667, 0.6667, 0.332], ["H", 0.6667, 0.1667, 0.332], ["H", 0.8333, 0.5, 0.332], ["H", 0.0, 0.8333, 0.332], ["H", 1.0, 0.3333, 0.332], ["Ga", 0.9991, 0.498, 0.9992], ["Ga", 0.1657, 0.8323, 0.0077], ["Ga", 0.0044, 0.0042, 1.0], ["Ga", 0.1656, 0.3338, 0.999], ["Ga", 0.3328, 0.6685, 0.0009], ["Ga", 0.3293, 0.1714, 0.9979], ["Ga", 0.5008, 0.5002, 0.0067], ["Ga", 0.6659, 0.8332, 0.0001], ["Ga", 0.4991, 0.0026, 0.9983], ["Ga", 0.6723, 0.3366, 0.9972], ["Ga", 0.8372, 0.6656, 0.0013], ["Ga", 0.8377, 0.1668, 0.9962], ["N", 0.1654, 0.6654, 0.0146], ["N", 0.3336, 0.0034, 0.0126], ["N", 0.1675, 0.1704, 0.0139], ["N", 0.3339, 0.5013, 0.0137], ["N", 0.501, 0.8375, 0.0131], ["N", 0.5024, 0.3327, 0.0124], ["N", 0.6688, 0.6676, 0.0138], ["N", 0.8334, 0.9998, 0.0126], ["N", 0.6684, 0.1667, 0.0112], ["N", 0.834, 0.4989, 0.0139], ["N", 0.0008, 0.836, 0.0146], ["N", 0.9984, 0.3317, 0.013], ["Ga", 0.1656, 0.6643, 0.0548], ["Ga", 0.3358, 0.0026, 0.054], ["Ga", 0.1667, 0.1674, 0.0536], ["Ga", 0.3313, 0.4992, 0.0544], ["Ga", 0.5007, 0.8348, 0.0535], ["Ga", 0.501, 0.3313, 0.0537], ["Ga", 0.6682, 0.6684, 0.0546], ["Ga", 0.8336, 0.0014, 0.053], ["Ga", 0.6683, 0.167, 0.0523], ["Ga", 0.8334, 0.4989, 0.0536], ["Ga", 0.9987, 0.8343, 0.0549], ["Ga", 0.9988, 0.3321, 0.053], ["N", 0.0, 0.5, 0.0671], ["N", 0.1667, 0.8333, 0.0671], ["N", 0.0, 0.0, 0.0671], ["N", 0.1667, 0.3333, 0.0671], ["N", 0.3333, 0.6667, 0.0671], ["N", 0.3333, 0.1667, 0.0671], ["N", 0.5, 0.5, 0.0671], ["N", 0.6667, 0.8333, 0.0671], ["N", 0.5, 0.0, 0.0671], ["N", 0.6667, 0.3333, 0.0671], ["N", 0.8333, 0.6667, 0.0671], ["N", 0.8333, 0.1667, 0.0671], ["Ga", 0.0, 0.5, 0.1077], ["Ga", 0.1667, 0.8333, 0.1077], ["Ga", 0.0, 0.0, 0.1077], ["Ga", 0.1667, 0.3333, 0.1077], ["Ga", 0.3333, 0.6667, 0.1077], ["Ga", 0.3333, 0.1667, 0.1077], ["Ga", 0.5, 0.5, 0.1077], ["Ga", 0.6667, 0.8333, 0.1077], ["Ga", 0.5, 0.0, 0.1077], ["Ga", 0.6667, 0.3333, 0.1077], ["Ga", 0.8333, 0.6667, 0.1077], ["Ga", 0.8333, 0.1667, 0.1077], ["N", 0.1667, 0.6667, 0.121], ["N", 0.3333, 1.0, 0.121], ["N", 0.1667, 0.1667, 0.121], ["N", 0.3333, 0.5, 0.121], ["N", 0.5, 0.8333, 0.121], ["N", 0.5, 0.3333, 0.121], ["N", 0.6667, 0.6667, 0.121], ["N", 0.8333, 1.0, 0.121], ["N", 0.6667, 0.1667, 0.121], ["N", 0.8333, 0.5, 0.121], ["N", 0.0, 0.8333, 0.121], ["N", 1.0, 0.3333, 0.121], ["Ga", 0.1667, 0.6667, 0.1616], ["Ga", 0.3333, 1.0, 0.1616], ["Ga", 0.1667, 0.1667, 0.1616], ["Ga", 0.3333, 0.5, 0.1616], ["Ga", 0.5, 0.8333, 0.1616], ["Ga", 0.5, 0.3333, 0.1616], ["Ga", 0.6667, 0.6667, 0.1616], ["Ga", 0.8333, 1.0, 0.1616], ["Ga", 0.6667, 0.1667, 0.1616], ["Ga", 0.8333, 0.5, 0.1616], ["Ga", 0.0, 0.8333, 0.1616], ["Ga", 1.0, 0.3333, 0.1616], ["N", 0.0, 0.5, 0.1749], ["N", 0.1667, 0.8333, 0.1749], ["N", 0.0, 0.0, 0.1749], ["N", 0.1667, 0.3333, 0.1749], ["N", 0.3333, 0.6667, 0.1749], ["N", 0.3333, 0.1667, 0.1749], ["N", 0.5, 0.5, 0.1749], ["N", 0.6667, 0.8333, 0.1749], ["N", 0.5, 0.0, 0.1749], ["N", 0.6667, 0.3333, 0.1749], ["N", 0.8333, 0.6667, 0.1749], ["N", 0.8333, 0.1667, 0.1749], ["Ga", 0.0, 0.5, 0.2154], ["Ga", 0.1667, 0.8333, 0.2154], ["Ga", 0.0, 0.0, 0.2154], ["Ga", 0.1667, 0.3333, 0.2154], ["Ga", 0.3333, 0.6667, 0.2154], ["Ga", 0.3333, 0.1667, 0.2154], ["Ga", 0.5, 0.5, 0.2154], ["Ga", 0.6667, 0.8333, 0.2154], ["Ga", 0.5, 0.0, 0.2154], ["Ga", 0.6667, 0.3333, 0.2154], ["Ga", 0.8333, 0.6667, 0.2154], ["Ga", 0.8333, 0.1667, 0.2154], ["N", 0.1667, 0.6667, 0.2287], ["N", 0.3333, 1.0, 0.2287], ["N", 0.1667, 0.1667, 0.2287], ["N", 0.3333, 0.5, 0.2287], ["N", 0.5, 0.8333, 0.2287], ["N", 0.5, 0.3333, 0.2287], ["N", 0.6667, 0.6667, 0.2287], ["N", 0.8333, 1.0, 0.2287], ["N", 0.6667, 0.1667, 0.2287], ["N", 0.8333, 0.5, 0.2287], ["N", 0.0, 0.8333, 0.2287], ["N", 1.0, 0.3333, 0.2287], ["H", 0.3333, 1.0, 0.2499], ["H", 0.1667, 0.1667, 0.2499], ["H", 0.3333, 0.5, 0.2499], ["H", 0.5, 0.8333, 0.2499], ["H", 0.6667, 0.6667, 0.2499], ["H", 0.6667, 0.1667, 0.2499], ["H", 0.8333, 0.5, 0.2499], ["H", 0.0, 0.8333, 0.2499], ["H", 1.0, 0.3333, 0.2499], ["O", 0.7466, 0.5717, 0.7123], ["O", 0.4822, 0.0983, 0.7966], ["Y", 0.0187, 0.0171, 0.7632], ["O", 0.693, 0.3467, 0.9598], ["O", 0.5812, 0.8323, 0.6998], ["Y", 0.6369, 0.3271, 0.8119], ["O", 0.1649, 0.3438, 0.9619], ["Y", 0.7415, 0.5811, 0.7588], ["O", 0.1085, 0.2642, 0.8376], ["O", 0.7967, 0.678, 0.9072], ["O", 0.7163, 0.5596, 0.8048], ["O", 0.1039, 0.18, 0.6663], ["O", 0.318, 0.6841, 0.6251], ["O", 0.2976, 0.7919, 0.734], ["Y", 0.3284, 0.335, 0.6514], ["O", 0.174, 0.8847, 0.9063], ["O", 0.511, 0.9982, 0.62], ["O", 0.4743, 0.49, 0.6201], ["O", 0.8425, 0.6463, 0.6206], ["O", 0.7499, 0.3975, 0.8498], ["Y", 0.3963, 0.1498, 0.7615], ["O", 0.4921, 0.4821, 0.8806], ["Y", 0.1789, 0.5142, 0.9342], ["O", 0.7823, 0.278, 0.7923], ["O", 0.4935, 0.7962, 0.7924], ["Y", 0.8542, 0.3243, 0.6454], ["Y", 0.8672, 0.5327, 0.9343], ["O", 0.0486, 0.5685, 0.9075], ["Y", 0.2224, 0.7365, 0.8822], ["Y", 0.6128, 0.7061, 0.8783], ["O", 0.0083, 0.0007, 0.9625], ["Y", 0.5827, 0.6693, 0.81], ["O", 0.1736, 0.5571, 0.8541], ["O", 0.0031, 0.6738, 0.8593], ["O", 0.6762, 0.3178, 0.6209], ["Y", 0.6744, 0.632, 0.6437], ["O", 0.8745, 0.0309, 0.7953], ["Y", 0.3039, 0.9512, 0.7049], ["O", 0.0113, 0.5107, 0.9622], ["O", 0.7221, 0.0617, 0.841], ["O", 0.4819, 0.0015, 0.9592], ["Y", 0.7491, 0.7909, 0.7095], ["Y", 0.9467, 0.4544, 0.8684], ["O", 0.6355, 0.7004, 0.7534], ["O", 0.3593, 0.6797, 0.9072], ["Y", 0.034, 0.1728, 0.9331], ["Y", 0.1494, 0.9952, 0.648], ["O", 0.8758, 0.2915, 0.7239], ["Y", 0.5552, 0.0416, 0.8661], ["Y", 0.1161, 0.6691, 0.6424], ["O", 0.5042, 0.4808, 0.6756], ["O", 0.0089, 0.0013, 0.6179], ["Y", 0.8648, 0.015, 0.6455], ["Y", 0.8851, 0.4799, 0.7061], ["Y", 0.9202, 0.0525, 0.8378], ["Y", 0.2797, 0.4385, 0.8629], ["O", 0.1372, 0.3452, 0.9028], ["Y", 0.5883, 0.3516, 0.8807], ["Y", 0.2936, 0.6909, 0.8168], ["Y", 0.2851, 0.0219, 0.8251], ["Y", 0.9629, 0.3708, 0.7658], ["Y", 0.9329, 0.7331, 0.8201], ["O", 0.4992, 0.1535, 0.9056], ["Y", 0.508, 0.1596, 0.6463], ["O", 0.7765, 0.7822, 0.8463], ["O", 0.3589, 0.1772, 0.6758], ["Y", 0.8346, 0.8306, 0.9406], ["O", 0.6611, 0.8251, 0.6232], ["O", 0.5462, 0.3708, 0.7547], ["O", 0.3337, 0.1726, 0.6215], ["O", 0.23, 0.1379, 0.7914], ["O", 0.1588, 0.5097, 0.7892], ["O", 0.7779, 0.3533, 0.9039], ["Y", 0.4942, 0.8238, 0.9383], ["O", 0.4897, 0.1396, 0.7227], ["O", 0.1919, 0.978, 0.7424], ["O", 0.6512, 0.8063, 0.9621], ["O", 0.9396, 0.7895, 0.775], ["O", 0.0856, 0.2534, 0.7535], ["O", 0.4799, 0.9908, 0.6753], ["O", 0.173, 0.8576, 0.6185], ["O", 0.9346, 0.9835, 0.9059], ["O", 0.062, 0.9489, 0.8416], ["O", 0.844, 0.157, 0.9577], ["O", 0.3252, 0.6751, 0.9641], ["Y", 0.1232, 0.764, 0.7604], ["O", 0.0059, 0.4813, 0.6172], ["Y", 0.6679, 0.0416, 0.7928], ["Y", 0.6591, 0.0957, 0.7077], ["O", 0.1437, 0.8315, 0.6745], ["O", 0.8261, 0.1381, 0.6761], ["O", 0.6343, 0.0013, 0.7489], ["O", 0.4762, 0.1941, 0.8485], ["O", 0.8493, 0.1646, 0.6182], ["Y", 0.4968, 0.8405, 0.6486], ["Y", 0.6834, 0.1788, 0.9325], ["Y", 0.9847, 0.8406, 0.8822], ["O", 0.0125, 0.4949, 0.6728], ["O", 0.3545, 0.8874, 0.8503], ["O", 0.3911, 0.4754, 0.8162], ["O", 0.1713, 0.7994, 0.8045], ["O", 0.8159, 0.8184, 0.6675], ["O", 0.6913, 0.3103, 0.681], ["Y", 0.2059, 0.3296, 0.7962], ["O", 0.4746, 0.6942, 0.8481], ["Y", 0.49, 0.7861, 0.7442], ["O", 0.6154, 0.977, 0.906], ["Y", 0.3304, 0.0422, 0.9328], ["Y", 0.0047, 0.1997, 0.7066], ["Y", 0.5444, 0.3543, 0.7054], ["O", 0.8569, 0.6787, 0.9644], ["O", 0.9182, 0.9936, 0.7228], ["O", 0.3181, 0.1753, 0.9611], ["O", 0.9461, 0.5533, 0.75]]}, "definitions": "The barrier for holes is the channel's valence edge less the insulator's, and that for electrons is the insulator's conduction edge less the channel's. By our own rule, the glass's valence edge passes over one filled level for every 20 anions, which in oxides usually puts it 0.2 to 0.7 eV under the highest, and with nitrogen can put it further. Its conduction edge passes over up to as many empty levels that are spread over fewer than ten atoms.", "notes_on_the_results": {"known_limit": "Against 12 measured cases on GaN and SiC, ten of this method's conduction edges were within about 0.8 eV, as often high as low. MgO's was about 3 eV too low, and that of an oxide of Al and Ti 1.5 eV too high. So a change in the barrier for electrons between insulators was no better than predicting none. "}, "run_times": ["r²SCAN and HSE06 on the channel's crystal (4 atoms): 11 s on 16 vCPUs (Intel Xeon).", "melt, quench and vibrations of the glass with PET-MAD, 6 runs (100 atoms): 794 to 1,457 s each on 4 vCPUs (AMD EPYC, Intel Xeon).", "r²SCAN relaxation of the glass in the DFT code, 6 runs (100 atoms): 71 to 793 s each on 16 vCPUs (AMD EPYC, Intel Xeon).", "levels of the glass in the DFT code, once with HSE06 and twice with dielectric-dependent PBE0, 6 runs (100 atoms): 268 to 374 s each on 16 vCPUs (AMD EPYC, Intel Xeon).", "melt and quench of the insulator on the channel with PET-MAD, 10 runs (282 atoms): 665 to 1,709 s each on 16 vCPUs (AMD EPYC, Intel Xeon).", "r²SCAN relaxation of the stack in the DFT code, 10 runs (372 atoms): 448 to 939 s each on 16 vCPUs (AMD EPYC, Intel Xeon)."]}